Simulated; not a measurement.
{"formula": "Cs2UO4", "space_group": "I4/mmm", "property": "elastic stiffness", "method": {"name": "r²SCAN, from the stresses under strains of about 1% with the atoms relaxed, at 0 K", "program": "dft", "known_error": "In our tests of r²SCAN on semiconductors and insulators without moments, the bulk modulus was typically 6% from the measured one (167 crystals), and the shear modulus 4%, mostly too high (57)."}, "notes": ["The constants are the independent ones, in Voigt's notation, with x along a and y in the plane of a and b.", "The first three moduli are a polycrystal's, as Hill's means of Reuss's and Voigt's bounds, and they give the sound speeds and the Debye temperature. The hydrostatic bulk modulus is a single crystal's, in the limit of zero pressure. The minimum conductivity is Cahill's estimate of what vibrations alone would carry in the same solid fully disordered, at high temperature, and isn't the crystal's.", "An elastically stable crystal can still have unstable vibrations.", "The values leave out spin–orbit coupling.", "The remaining notes are on the crystal's structure and ground state.", "Where empty 5f levels set the gap, that in r²SCAN can be far narrower than a hybrid functional's, and we haven't tested it against measurement.", "With spin–orbit coupling a gap in r²SCAN is usually too narrow, so it needn't be nearer the real one than the gap without."], "caution": "Some of these results are doubtful; see the notes after them.", "values": {"bulk_modulus_GPa": 47.0, "shear_modulus_GPa": 24.4, "young_modulus_GPa": 62.5, "poisson_ratio": 0.28, "elastically_stable": true, "elastic_constants_GPa": {"C11": 138, "C12": 28.0, "C13": 20.9, "C33": 52.7, "C44": 11.5, "C66": 38.1}, "density_g_per_cm3": 6.49, "hydrostatic_bulk_modulus_GPa": 41.9, "bulk_modulus_bounds_GPa": [41.9, 52.1], "shear_modulus_bounds_GPa": [19.3, 29.5], "universal_anisotropy_index": 2.9, "bulk_over_shear_modulus": 1.93, "young_moduli_along_x_y_z_GPa": [127, 127, 47.4], "linear_compressibilities_along_x_y_z_per_TPa": [4.03, 4.03, 15.8], "longitudinal_sound_speed_km_per_s": 3.5, "transverse_sound_speed_km_per_s": 1.94, "mean_sound_speed_km_per_s": 2.16, "debye_temperature_K": 234, "minimum_lattice_thermal_conductivity_W_per_m_K": 0.54}, "measured": ["Measured: density 6.6 g/cm³ (tetragonal, 298 K).", "Measured: density 6.57 g/cm³ (ceramic, 298 K, theoretical density from X-ray lattice parameters, hot-pressed sample, powder XRD)."], "structure": {"cell": {"a": 4.404, "c": 14.974}, "sites": [["Cs", "4e", 0, 0, 0.3445], ["U", "2a", 0, 0, 0], ["O", "4c", 0, 0.5, 0], ["O", "4e", 0, 0, 0.1284]], "relaxed_in": "r²SCAN", "starting_structure": "a calculated one from the Materials Project"}, "ground_state": {"method": "r²SCAN", "program": "dft", "energy_above_hull_meV_per_atom": 0, "magnetic_order": "none"}, "notes_on_the_results": {"notes": ["The crystal is so anisotropic that its polycrystal's shear modulus, and what follows from that, is only a rough guide."]}, "run_times": {"this_property": ["r²SCAN relaxation in a fixed cell for the elastic constants, 2 runs (7 atoms, 147 k-points, 5 steps): 20 to 26 s each on 16 vCPUs (AMD EPYC).", "r²SCAN relaxation in a fixed cell for the elastic constants, 3 runs (7 atoms, 147 k-points): from 19 s (3 steps) to 40 s (5 steps) on 4 vCPUs (AMD EPYC), summing to 97 s.", "Together these used 19 vCPU-minutes."]}}